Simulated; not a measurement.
{"formula": "CdBeTe2", "space_group": "Cm", "property": "lattice thermal conductivity", "of": {"temperature_K": 600}, "method": {"name": "the phonons' Boltzmann equation with three-phonon, four-phonon and isotope scattering, and wave-like tunnelling between branches, on forces from r²SCAN+rVV10", "program": "The DFT code, phono3py 4.13 and FourPhonon 1.3, with our own scripts for the force constants", "known_error": "In our test of r²SCAN near 300 K on 44 crystals that are bonded in three dimensions, it lay typically 13% above single crystals' measured values and 50% above polycrystals', and one in ten was off by a factor of 2."}, "notes": ["Cd and Be are ordered here on sites with like surroundings, over which a real sample may mix them at random. The conductivity is the ordered model's. Scattering by disorder is left out, so the disordered alloy's may be several times lower, above all where it mixes unlike masses.", "The conductivity is a mean over directions, for the perfect lattice as it is at 0 K, whether or not that survives to this temperature.", "The force constants were fitted to the forces in 178 randomly displaced supercells, with Born charges found by perturbation theory with r²SCAN.", "The strongest bonds set the cubic forces' share, which says little of a loosely held atom.", "The carriers' medians are weighted by the heat that each mode carries, and that of the free path needn't be the product of the other two. These medians follow whichever modes still carry the heat, so more scattering can raise them.", "Branches are counted from the lowest at each wavevector.", "The phonons' mesh has 1,350 wavevectors, and a listed mode's share of the heat is that of all its equivalent wavevectors together. The modes nearest Γ also stand for the longer waves that the mesh misses, so their shares, and those of the lowest frequencies, depend on the mesh. The four-phonon rates are sampled at random, so the lifetime and share of a mode that is scattered mostly that way can be far off.", "Tunnelling between branches is in the conductivity, and is left out of the shares of the heat and of the medians.", "An element's sites are numbered in the order in which the structure lists them.", "Wavevectors q are in the reciprocal axes of the conventional cell.", "The values leave out spin–orbit coupling.", "The remaining notes are on the crystal's structure and ground state.", "The gap in r²SCAN+rVV10 is typically 20 to 30% too narrow, by our tests.", "With spin–orbit coupling a gap in r²SCAN+rVV10 is usually too narrow, so it needn't be nearer the real one than the gap without."], "values": {"conductivity_W_per_m_K": 2.6, "conductivity_by_axis_W_per_m_K": {"a": 2.1, "b": 3.0, "c": 2.6}, "principal_conductivities_W_per_m_K": [2.1, 2.6, 3.0], "isotopically_pure_conductivity_W_per_m_K": 2.6, "conductivity_in_100_nm_grains_W_per_m_K": 1.6, "conductivity_by_axis_within_one_100_nm_grain_W_per_m_K": {"a": 1.1, "b": 2.1, "c": 1.6}, "frequency_below_which_heat_is_carried_in_100_nm_grains_cm-1": {"50%": 42, "90%": 104}, "percent_of_heat_by_the_lowest_three_branches_in_100_nm_grains": 54, "lattice_thermal_diffusivity_mm2_per_s": 1.8, "isochoric_heat_capacity_MJ_per_m3_K": 1.45, "heat_carriers": {"median_free_path_nm": 46, "median_speed_km_per_s": 1.8, "median_lifetime_ps": 26, "percent_of_heat_capacity_that_carries_half_the_heat": 0.8}, "frequency_below_which_heat_is_carried_cm-1": {"50%": 29, "90%": 88}, "percent_of_heat_by_frequency_cm-1": {"0 to 20": 32, "20 to 40": 34, "40 to 60": 14, "60 to 80": 8, "80 to 100": 5, "100 to 120": 3, "over 120": 4}, "percent_of_heat_by_branch": {"1": 25, "2": 26, "3": 17, "4": 6, "5": 5, "6": 4, "7 to 24": 17}, "modes_that_carry_the_most_heat": [{"branch": 2, "at": "q = (1/5, 0, 0)", "equivalent_wavevectors": 2, "frequency_cm-1": 9, "speed_km_per_s": 2.0, "lifetime_ps": 370, "percent_of_heat": 2.8}, {"branch": 3, "at": "q = (1/5, 0, 0)", "equivalent_wavevectors": 2, "frequency_cm-1": 19, "speed_km_per_s": 3.9, "lifetime_ps": 86, "percent_of_heat": 2.5}, {"branch": 3, "at": "q = (0, 0, 1/9)", "equivalent_wavevectors": 2, "frequency_cm-1": 20, "speed_km_per_s": 4.0, "lifetime_ps": 69, "percent_of_heat": 2.2}, {"branch": 1, "at": "q = (1/5, 1/15, 0)", "equivalent_wavevectors": 4, "frequency_cm-1": 13, "speed_km_per_s": 2.1, "lifetime_ps": 130, "percent_of_heat": 2.1}, {"branch": 3, "at": "q = (0, 1/15, 0)", "equivalent_wavevectors": 2, "frequency_cm-1": 20, "speed_km_per_s": 3.6, "lifetime_ps": 66, "percent_of_heat": 1.9}, {"branch": 2, "at": "q = (0, 0, 1/9)", "equivalent_wavevectors": 2, "frequency_cm-1": 11, "speed_km_per_s": 2.2, "lifetime_ps": 190, "percent_of_heat": 1.8}, {"branch": 2, "at": "q = (0, 1/15, 1/9)", "equivalent_wavevectors": 4, "frequency_cm-1": 16, "speed_km_per_s": 2.5, "lifetime_ps": 67, "percent_of_heat": 1.5}, {"branch": 2, "at": "q = (0, 1/15, 0)", "equivalent_wavevectors": 2, "frequency_cm-1": 12, "speed_km_per_s": 2.3, "lifetime_ps": 120, "percent_of_heat": 1.5}], "heat_capacity_weighted_anharmonic_linewidth_percent_of_frequency": 2.6, "that_linewidth_without_four_phonon_scattering_percent": 1.5, "cubic_forces_at_classical_thermal_displacements_percent_of_harmonic": 29, "four_phonon_percent_of_heat_carrying_phonons_scattering": 23, "tunnelling_percent_of_conductivity": 4}, "structure": {"cell": {"a": 14.109, "b": 4.234, "c": 7.558, "beta": 98.94}, "sites": [["Cd", "2a", 0, 0, 0], ["Cd", "2a", 0.2404, 0, 0.7276], ["Be", "2a", 0.4896, 0, 0.4739], ["Be", "2a", 0.7484, 0, 0.2456], ["Te", "2a", 0.2011, 0, 0.0803], ["Te", "2a", 0.4409, 0, 0.7684], ["Te", "2a", 0.665, 0, 0.5077], ["Te", "2a", 0.9244, 0, 0.3226]], "relaxed_in": "r²SCAN+rVV10", "starting_structure": "a calculated one from the Alexandria database"}, "ground_state": {"method": "r²SCAN+rVV10", "program": "dft", "energy_above_hull_meV_per_atom": 38, "magnetic_order": "none"}, "notes_on_the_results": {"notes": ["The direction of the lowest principal value lies 8° from the normal to b and c.", "The conductivity would be 34% higher without four-phonon scattering, and 1% lower in the relaxation-time approximation.", "Our own correction for the longest sound waves, which phono3py's mesh samples poorly, gives 13% of the conductivity.", "The grains' walls are taken to scatter every phonon. The conductivity in grains includes 0.09 W/(m K) of tunnelling, which was calculated again with the walls' scattering added to the modes' widths. The values by axis within one grain include tunnelling.", "Tunnelling isn't calculated again for the mean values without four-phonon scattering and with one isotope of each element, but is held at 0.10 W/(m K).", "By the fitted force constants, the lowest optical mode at Γ is 32 cm⁻¹, moving the atoms mostly along b, with 54% of its kinetic energy on Cd (31% on Cd1 and 22% on Cd2) and 46% on Te (25% on Te2 and 17% on Te3); and the lowest mode of the waves that double the cell, at the zone-boundary point q = (1, 0, 0), is 28 cm⁻¹, moving the atoms mostly along b, with 50% of its kinetic energy on Cd (50% on Cd1) and 49% on Te (44% on Te2). Under 40 cm⁻¹ the fit can be off by tens of cm⁻¹, and can hide a weak instability. A mode can be low because its atoms are heavy, so these shares needn't show which atom is held most loosely.", "A separate calculation of its harmonic spectrum, by frozen waves, found no imaginary mode at its own wavevectors.", "The remaining notes are on the crystal's structure and ground state.", "Another structure of this formula, one built by analogy in space group I-42d, lies 20 meV per atom below the crystal."]}, "run_times": {"this_property": ["Drawing of randomly displaced supercells: 2 s on 4 vCPUs (AMD EPYC).", "r²SCAN+rVV10 single point, 160 runs: from 7 s (32 atoms, 8 k-points) to 25 s (40 atoms, 6 k-points) on 16 vCPUs, summing to 30 min.", "r²SCAN+rVV10 single point, 22 runs: from 15 s (24 atoms, 2×2×2 k-mesh) to 21 s (32 atoms, 6 k-points) on 4 vCPUs (AMD EPYC), summing to 6.4 min.", "r²SCAN DFPT permittivity and Born charges with their ground state (8 atoms, 80 k-points, 300-point k-mesh for the density and further k-points of its own for the field's response): 65 s on 16 vCPUs (AMD EPYC).", "phono3py and FourPhonon, phonon Boltzmann transport with three-phonon scattering and randomly sampled four-phonon processes, after a fit of force constants to given forces (8 atoms, 1,350 three-phonon q-points): 4.6 min on 16 vCPUs (AMD EPYC).", "Together these used 10 vCPU-hours."]}}